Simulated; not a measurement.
{"material": "amorphous SiO₂/largely crystalline HfO₂ with an oxide layer of 75% Gd and 25% B", "family": "dipole layers between amorphous silica and largely crystalline hafnia", "design": {"dopant": "B", "codopant": "Gd", "share": 75}, "added_cations_1e14_per_cm2": {"B": 1.81, "Gd": 5.44}, "method": "Learned potentials made this structure. NEP89 quenched the two films, and PET-MAD relaxed them, and then, with every mass set to 25 u, melted the middle of the stack at 5000 K, held it at 3200 K for 4.5 ps, cooled it to 1400 K in 9 ps and then to 100 K, and relaxed it. r²SCAN in VASP at 420 eV (PAW, Γ point, dipole correction) then relaxed it for up to 12 steps, towards 0.12 eV/Å. Atoms tagged 0 stayed where the potentials put them, and those tagged 2 moved as one body. A threshold shift is the vacuum step of a blank, which is the same stack with a layer of HfO₂, less this stack's. The learned potential is poor for open 4f shells, so it melted Y in place of Gd, and only the DFT relaxation tells the two apart. There Gd is trivalent, with its 4f electrons held in the core, so their levels are left out of the gap. Our DFT code has no PAW file of Eu, Gd or Yb with 4f in the core, so VASP calculated these cells. The undoped ones are our DFT code's.", "check_against_measurements": "This method missed its check: for six elements, differences between mean shifts were 0.32 V off, where 0.25 was allowed and predicting no change gives 0.44. That supports a large change's direction, and not its size. The other quantities are unchecked. No measured shift was compared for B. Measured with Gd alone, in other stacks: about −0.35 V from a cap of unknown dose, though +0.11 V without the gate's silicon overlayer (Caraveo-Frescas et al., Applied Physics Letters, 2012).", "limits": "There is no silicon channel, gate metal or fixed charge, and the layer was put at the interface by hand. The potentials have no explicit long-range electrostatics. PET-MAD's energies favour large dipoles more than r²SCAN's do, so it probably exaggerates differences between layers. The slab's free faces can set its gap. The melt's height is fixed by an assumed volume for each oxide, which the added thickness mostly repeats.", "note": "This is one small glass. Its step scatters from glass to glass by 0.6 to 1.2 V, depending on the layer, so only the mean of many is a prediction. A state's shares are of its weight inside VASP's PAW spheres, and another division would give other shares.", "zero_of_the_shifts": "The blank only adds HfO₂ to HfO₂, which should shift nothing, yet its vacuum step lies 0.26 ± 0.05 V from that of the stack with no layer, for an unknown cause. So the zero of these shifts is unsure by about that much, and those from the blank were mostly more negative than the measured ones.", "threshold_shift_of_all_cells_V": {"mean": -0.361, "standard_error": 0.087, "cells": 128, "mean_from_the_stack_with_no_layer": -0.096}, "r2SCAN": {"vacuum_step_hafnia_less_silica_eV": -3.123, "slab_gap_eV": 2.762, "highest_filled_state_shares": {"Si": 0.01, "O": 0.97, "Hf": 0.0, "Gd": 0.02, "B": 0.0}, "lowest_empty_state_shares": {"Si": 0.0, "O": 0.15, "Hf": 0.8, "Gd": 0.06, "B": 0.0}, "threshold_shift_V": 2.271, "largest_force_left_eV_per_angstrom": 0.113, "dopants": {"B": {"effective_coordination_number": 2.89, "oxygen_bond_angstrom": 1.368, "share_of_its_oxygens_on_Si": 0.17, "share_of_its_oxygens_on_Hf": 0.83}, "Gd": {"effective_coordination_number": 4.5, "oxygen_bond_angstrom": 2.233, "share_of_its_oxygens_on_Si": 0.42, "share_of_its_oxygens_on_Hf": 0.62}}, "Si_O_Si_bridges": 40, "oxygens_on_one_Si": 16, "O_O_bonds": 0}, "structure_from_the_learned_potentials": {"cell_angstrom": [10.5, 10.5, 29.0], "elements": "Si O Si O O O O O O Si O O O O Si Si O Si O Si O O O O Si O Si Si O O Si O O Si Si Si O O O Si O Si O O O Si Si Si Si O O O O O O O O O O O Si Si O O Si O O Si O O O O O O O Hf Hf O O Hf O O O Hf O O Hf O Hf O O Hf O Hf O O Hf Hf O O Hf O O Hf O O O O Hf Hf Hf O O O O O Hf O Hf O O O O O O O O Hf Hf O O O Hf Hf Hf O O O O O O Hf Hf O O O Gd Gd O Gd Gd O O Gd O Gd O O O B B O O O", "tags": "00010100001101010001111001111001111101100101001000011001000111011110001111212111112121212121211111221211212122221112212222211211122122121222122211111111111111111111", "positions_angstrom": [[9.522, 5.212, 6.522], [1.116, 10.161, 7.732], [8.882, 2.516, 6.515], [0.362, 7.99, 13.087], [2.77, 6.05, 5.689], [7.902, 4.815, 12.183], [8.828, 3.955, 5.738], [6.67, 3.954, 9.088], [2.35, 8.626, 5.807], [1.227, 9.735, 6.142], [2.806, 8.458, 12.189], [1.406, 7.214, 16.249], [7.623, 1.512, 6.248], [4.742, 8.142, 10.252], [9.323, 7.994, 6.461], [3.386, 4.44, 9.263], [2.025, 3.406, 5.427], [4.542, 7.228, 8.972], [2.175, 1.933, 7.477], [1.978, 0.996, 11.533], [9.27, 9.217, 10.068], [0.075, 1.06, 9.288], [1.253, 2.441, 11.703], [5.944, 7.46, 8.153], [6.15, 8.318, 6.774], [3.219, 1.019, 12.603], [6.721, 6.7, 15.094], [9.967, 7.831, 9.647], [2.556, 0.847, 9.974], [8.635, 5.38, 7.889], [1.447, 2.0, 6.02], [3.563, 9.769, 14.681], [6.268, 2.69, 11.224], [7.564, 9.354, 15.413], [9.227, 5.194, 11.285], [1.496, 4.054, 11.665], [1.71, 0.561, 5.299], [4.242, 3.095, 9.589], [5.507, 10.211, 12.879], [3.375, 7.465, 6.258], [9.518, 6.581, 5.679], [6.467, 4.01, 12.257], [7.717, 8.217, 6.354], [4.32, 5.715, 9.519], [3.365, 7.484, 7.883], [2.111, 4.739, 6.403], [1.271, 8.613, 11.879], [8.258, 4.146, 8.864], [6.875, 0.624, 7.414], [3.033, 4.495, 7.698], [9.944, 7.774, 7.967], [2.984, 4.421, 17.612], [0.126, 4.891, 12.046], [5.924, 9.937, 6.866], [8.842, 2.826, 8.113], [8.341, 0.926, 10.775], [4.935, 7.755, 5.802], [0.576, 4.932, 6.901], [10.242, 9.147, 5.773], [9.188, 6.618, 10.479], [9.136, 0.269, 9.537], [5.8, 2.692, 9.586], [5.98, 1.523, 8.406], [6.482, 8.185, 15.855], [4.213, 0.328, 13.678], [9.162, 4.065, 10.16], [6.807, 0.241, 15.244], [1.67, 0.915, 8.63], [10.326, 1.927, 6.143], [8.086, 10.448, 8.259], [2.035, 4.424, 10.166], [0.918, 7.931, 10.394], [5.36, 3.733, 19.015], [8.784, 9.427, 16.503], [1.503, 4.786, 23.696], [1.593, 0.212, 18.406], [8.508, 6.231, 22.166], [10.343, 1.461, 17.926], [1.499, 6.901, 19.684], [9.975, 7.746, 19.589], [6.888, 5.966, 18.009], [1.53, 1.243, 20.062], [6.752, 2.395, 21.69], [10.188, 2.731, 19.575], [1.497, 2.342, 23.633], [0.019, 2.502, 14.838], [3.252, 3.638, 23.272], [3.705, 6.776, 17.777], [6.753, 3.645, 23.277], [5.23, 5.05, 12.049], [5.006, 10.036, 23.693], [6.794, 2.177, 15.512], [10.25, 7.638, 21.675], [4.981, 5.126, 17.608], [8.5, 1.211, 20.0], [2.65, 1.643, 17.554], [8.73, 0.035, 18.229], [3.638, 7.896, 19.522], [6.756, 10.365, 21.879], [8.509, 10.043, 23.69], [6.645, 2.268, 19.468], [3.256, 5.109, 21.881], [4.968, 6.317, 20.031], [6.735, 7.374, 19.546], [10.253, 10.364, 21.869], [1.167, 3.958, 19.354], [3.251, 2.388, 21.685], [9.917, 6.588, 17.981], [5.006, 0.979, 22.17], [10.256, 8.892, 23.259], [1.504, 0.976, 22.158], [10.245, 2.392, 21.679], [7.219, 1.413, 17.653], [3.723, 6.767, 14.157], [0.223, 4.627, 16.809], [8.504, 2.35, 23.642], [5.006, 6.227, 22.169], [8.594, 3.732, 18.855], [3.258, 8.89, 23.263], [6.766, 7.643, 21.684], [3.26, 7.636, 21.68], [3.258, 10.361, 21.872], [5.0, 4.788, 23.701], [4.706, 1.549, 14.789], [0.01, 9.493, 18.722], [1.506, 7.595, 23.628], [5.036, 1.313, 20.018], [1.507, 5.888, 17.827], [8.747, 5.058, 17.276], [8.516, 7.599, 23.641], [6.755, 5.116, 21.887], [5.342, 8.789, 19.352], [8.504, 0.983, 22.164], [1.505, 6.222, 22.162], [4.192, 4.942, 13.748], [4.999, 2.345, 23.646], [8.372, 9.073, 14.035], [5.011, 7.596, 23.639], [8.506, 4.793, 23.697], [10.255, 5.11, 21.876], [8.457, 3.382, 15.874], [6.761, 8.893, 23.269], [10.252, 3.639, 23.268], [1.507, 10.036, 23.683], [2.812, 9.201, 18.214], [8.506, 6.455, 20.155], [4.808, 7.954, 12.326], [10.059, 7.697, 14.937], [5.185, 3.138, 16.418], [7.693, 0.304, 12.643], [3.412, 8.037, 15.856], [6.128, 3.523, 13.815], [6.446, 6.926, 13.564], [1.484, 2.98, 16.274], [8.16, 8.856, 19.232], [3.258, 2.853, 19.413], [0.966, 10.265, 11.841], [5.575, 5.663, 15.717], [8.325, 1.969, 14.032], [4.298, 2.688, 15.452], [9.214, 2.654, 14.847], [8.275, 6.268, 15.54], [3.274, 3.452, 15.04], [2.58, 4.508, 12.753]]}, "structure_after_r2SCAN": {"cell_angstrom": [10.5, 10.5, 29.0], "elements": "Si O Si O O O O O O Si O O O O Si Si O Si O Si O O O O Si O Si Si O O Si O O Si Si Si O O O Si O Si O O O Si Si Si Si O O O O O O O O O O O Si Si O O Si O O Si O O O O O O O Hf Hf O O Hf O O O Hf O O Hf O Hf O O Hf O Hf O O Hf Hf O O Hf O O Hf O O O O Hf Hf Hf O O O O O Hf O Hf O O O O O O O O Hf Hf O O O Hf Hf Hf O O O O O O Hf Hf O O O Gd Gd O Gd Gd O O Gd O Gd O O O B B O O O", "tags": "00010100001101010001111001111001111101100101001000011001000111011110001111212111112121212121211111221211212122221112212222211211122122121222122211111111111111111111", "positions_angstrom": [[9.522, 5.212, 6.522], [1.116, 10.161, 7.732], [8.882, 2.516, 6.515], [0.394, 8.143, 13.026], [2.77, 6.05, 5.689], [7.913, 4.825, 12.135], [8.828, 3.955, 5.738], [6.67, 3.954, 9.088], [2.35, 8.626, 5.807], [1.227, 9.735, 6.142], [2.794, 8.841, 12.124], [1.466, 7.321, 16.06], [7.623, 1.512, 6.248], [4.66, 8.26, 10.159], [9.323, 7.994, 6.461], [3.397, 4.467, 9.254], [2.025, 3.406, 5.427], [4.542, 7.228, 8.972], [2.175, 1.933, 7.477], [1.888, 1.159, 11.505], [9.252, 9.294, 10.072], [0.092, 1.102, 9.25], [1.168, 2.603, 11.63], [5.944, 7.46, 8.153], [6.15, 8.318, 6.774], [3.085, 1.276, 12.626], [6.676, 6.775, 14.867], [9.957, 7.908, 9.634], [2.535, 0.902, 9.994], [8.635, 5.38, 7.889], [1.447, 2.0, 6.02], [3.376, 10.078, 14.705], [6.299, 2.629, 11.214], [7.491, 9.46, 15.176], [9.223, 5.274, 11.245], [1.479, 4.199, 11.624], [1.71, 0.561, 5.299], [4.244, 3.117, 9.603], [5.359, 10.419, 12.836], [3.375, 7.465, 6.258], [9.518, 6.581, 5.679], [6.483, 4.018, 12.172], [7.717, 8.217, 6.354], [4.348, 5.731, 9.518], [3.365, 7.484, 7.883], [2.111, 4.739, 6.403], [1.245, 8.822, 11.814], [8.258, 4.146, 8.864], [6.875, 0.624, 7.414], [3.033, 4.495, 7.698], [9.944, 7.774, 7.967], [3.052, 4.598, 17.423], [0.123, 5.044, 12.019], [5.924, 9.937, 6.866], [8.842, 2.826, 8.113], [8.35, 1.096, 10.626], [4.935, 7.755, 5.802], [0.576, 4.932, 6.901], [10.242, 9.147, 5.773], [9.168, 6.709, 10.473], [9.156, 0.328, 9.475], [5.795, 2.688, 9.568], [5.98, 1.523, 8.406], [6.41, 8.278, 15.581], [4.09, 0.552, 13.657], [9.194, 4.124, 10.139], [6.715, 0.338, 15.122], [1.67, 0.915, 8.63], [10.326, 1.927, 6.143], [8.086, 10.448, 8.259], [2.038, 4.536, 10.132], [0.914, 8.065, 10.371], [5.447, 3.952, 18.848], [8.718, 9.531, 16.27], [1.57, 4.998, 23.36], [1.611, 0.413, 18.046], [8.576, 6.443, 21.83], [10.354, 1.629, 17.598], [1.53, 7.06, 19.433], [10.043, 7.929, 19.257], [6.943, 6.147, 17.742], [1.56, 1.408, 19.723], [6.819, 2.608, 21.354], [10.234, 2.891, 19.244], [1.564, 2.555, 23.298], [-0.049, 2.814, 14.448], [3.319, 3.851, 22.937], [3.698, 6.945, 17.576], [6.82, 3.858, 22.941], [5.229, 4.978, 11.84], [5.074, 10.249, 23.357], [6.775, 2.264, 15.393], [10.317, 7.85, 21.34], [5.015, 5.329, 17.45], [8.581, 1.39, 19.702], [2.656, 1.835, 17.204], [8.78, 0.196, 17.948], [3.705, 8.118, 19.224], [6.824, 10.577, 21.544], [8.576, 10.255, 23.355], [6.724, 2.485, 19.193], [3.324, 5.322, 21.545], [5.059, 6.531, 19.727], [6.816, 7.584, 19.229], [10.32, 10.577, 21.533], [1.166, 4.161, 19.069], [3.318, 2.6, 21.349], [9.939, 6.774, 17.666], [5.074, 1.192, 21.835], [10.324, 9.104, 22.923], [1.571, 1.189, 21.822], [10.312, 2.604, 21.343], [7.277, 1.576, 17.416], [3.714, 6.966, 13.871], [0.242, 4.783, 16.56], [8.572, 2.562, 23.306], [5.074, 6.44, 21.834], [8.609, 3.887, 18.601], [3.325, 9.103, 22.927], [6.834, 7.856, 21.348], [3.327, 7.849, 21.344], [3.326, 10.573, 21.536], [5.068, 5.001, 23.365], [4.687, 1.745, 14.742], [0.058, 9.648, 18.332], [1.573, 7.807, 23.293], [5.126, 1.491, 19.714], [1.553, 6.006, 17.615], [8.77, 5.209, 17.018], [8.583, 7.812, 23.305], [6.823, 5.328, 21.551], [5.415, 8.959, 18.952], [8.571, 1.196, 21.828], [1.573, 6.435, 21.826], [4.264, 5.136, 13.542], [5.066, 2.558, 23.311], [8.261, 9.177, 13.791], [5.079, 7.808, 23.303], [8.573, 5.006, 23.362], [10.322, 5.322, 21.541], [8.438, 3.558, 15.674], [6.829, 9.105, 22.933], [10.319, 3.852, 22.933], [1.574, 10.249, 23.348], [2.834, 9.418, 18.012], [8.577, 6.651, 19.837], [4.797, 8.232, 12.213], [10.054, 7.806, 14.846], [5.255, 3.326, 16.354], [7.592, 0.495, 12.438], [3.461, 8.165, 15.618], [6.135, 3.632, 13.747], [6.352, 6.873, 13.334], [1.488, 3.169, 15.842], [8.242, 9.062, 19.003], [3.323, 3.001, 19.071], [0.843, 10.452, 11.815], [5.491, 5.822, 15.536], [8.262, 2.042, 13.928], [4.364, 2.932, 15.368], [9.152, 2.858, 14.614], [8.225, 6.364, 15.315], [3.409, 3.751, 14.913], [2.57, 4.645, 12.707]]}, "run_times": ["melt and quench of 2 cells with the learned potential PET-MAD, 64 runs (164 atoms): 2,567 to 9,556 s each on 4 vCPUs (AMD EPYC, Intel Xeon).", "r²SCAN relaxation in VASP, 128 runs (164 atoms): 756 to 5,720 s each on 16 vCPUs (AMD EPYC, Intel Xeon).", "HSE06 single point in VASP, 4 runs (164 atoms): 1,456 to 2,248 s each on 16 vCPUs (AMD EPYC, Intel Xeon)."]}